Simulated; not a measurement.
{"material": "amorphous Al₄₀Zr₂₇Hf₂₂Te₁₁ oxide", "family": "optical oxide films and glasses", "design": {"base": "Al", "second": "Te", "second_percent": 11, "third": "Hf", "third_percent": 22, "fourth": "Zr", "fourth_percent": 27}, "nominal_atomic_percent": {"Al": 14.29, "Hf": 7.86, "O": 64.29, "Te": 3.93, "Zr": 9.64}, "method": "One cell of this glass, which learned potentials quenched from the melt and DFT then relaxed. One cell's values scatter about the glass's. Springs kept the hot anions from pairing. So fast a quench leaves more disorder than a real glass has, and the composition may really crystallise or unmix. VASP then calculated the cells in r²SCAN+rVV10 at one k-point, without spin. A cell counts as relaxed if no force is over 0.15 eV/Å. A learned potential proposes how the ions follow a strain or a field, and directions in which it slides are pinned. That can leave one cell's modulus a fifth too high. The moduli are Voigt's averages, an upper bound. Neighbours are counted within 1.32 times the cation's usual distance to its three nearest anions, and their means are over the cations. The mean bond length averages each kind of bond's median. The formation energy is from the elements' crystals and molecules, whose runs had their own cutoff and k-meshes, with no correction. The electrons' responses are plain r²SCAN's. The spectrum is of independent electrons on a finer mesh, with the empty bands raised by HSE06's shift. Tauc's line is fitted where α is 30,000 to 200,000 per cm, and no gap is given where it ends well below the cells' lowest transitions. The index is at 633 nm, from ε∞ in a finite field, with that spectrum's dispersion.", "check_against_measurements": {"summary": "Against measurements on dense films and bulk glasses of oxides and oxynitrides, this method's mean error, and its root-mean-square error in a change, were: density 1% low and 5% (45 cases); Young's modulus 18% low and 21% (29 cases); index 1% high and 3% (34 cases); dielectric constant κ 3% low and 37% (76 cases); Tauc gap 13% low and 23% (31 cases, and 1 with no value). Over amorphous materials of all sorts, they were 1% high and 2% for 50 bond lengths, and 1% high and 13% for 53 coordination numbers. No formation energy or thermal conductivity was compared.", "properties": {"density": {"bar": "met", "least_change_taken_as_resolved": "12%"}, "Young's modulus": {"bar": "missed, with an error in a change of 21% (23% among films), against a bar of 11% and 64% for predicting no change", "least_change_taken_as_resolved": "26%"}, "refractive index": {"bar": "missed, with an error in a change of 4.1% among films, against a bar of 3.5% and 19% for predicting no change", "least_change_taken_as_resolved": "7%"}, "dielectric constant κ": {"bar": "missed, with an error in a change of 37% (45% among films), against a bar of 15% and 90% for predicting no change", "least_change_taken_as_resolved": "57%"}, "Tauc gap": {"bar": "missed, with an error in a change of 23%, against a bar of 9% and 39% for predicting no change", "least_change_taken_as_resolved": "26%"}, "mean bond length": {"bar": "missed, with an error in a change of 2.7% among films, against a bar of 2% and 22% for predicting no change", "least_change_taken_as_resolved": "4%"}, "mean coordination number": {"bar": "missed, with an error in a change of 13% (15% among films), against a bar of 10% and 69% for predicting no change", "least_change_taken_as_resolved": "17%"}}}, "atoms_in_the_cell": {"Al": 14, "Hf": 8, "O": 63, "Te": 4, "Zr": 9}, "density_g_per_cm3": 5.717, "youngs_modulus_gpa": 121.094, "mean_coordination": 5.543, "mean_bond_length_angstrom": 2.003, "formation_energy_ev_per_atom": -3.194, "static_dielectric_constant": 16.109, "refractive_index": 1.987, "tauc_gap_ev": 4.674, "bulk_modulus_gpa": 104.473, "shear_modulus_gpa": 46.331, "electronic_dielectric_constant": 3.828, "hse06_gap_between_levels_at_gamma_ev": 4.219, "failures": [], "structure_from_the_learned_potential": {"cubic_cell_side_angstrom": 10.656, "positions_angstrom": {"Al": [[3.253, 2.293, 1.499], [3.714, 5.718, 2.261], [9.37, 1.266, 1.97], [9.325, 6.12, 9.144], [4.354, 0.95, 3.575], [5.79, 3.877, 2.586], [7.015, 1.867, 3.811], [3.878, 6.43, 9.868], [7.005, 9.781, 3.571], [0.946, 4.217, 1.948], [3.713, 1.009, 9.314], [9.286, 6.021, 6.393], [1.145, 6.766, 0.402], [7.825, 9.033, 6.158]], "Hf": [[5.009, 3.9, 10.194], [0.425, 1.704, 10.224], [9.451, 1.533, 6.517], [1.807, 5.456, 5.069], [1.407, 2.079, 4.56], [6.133, 10.386, 0.75], [2.853, 7.866, 7.614], [9.385, 9.101, 0.345]], "O": [[1.284, 3.993, 3.665], [7.641, 3.515, 3.034], [9.384, 2.424, 0.58], [7.67, 0.715, 2.451], [7.976, 6.321, 7.769], [8.845, 7.817, 9.542], [5.798, 5.302, 6.298], [3.548, 5.661, 4.147], [6.373, 8.597, 5.038], [5.629, 5.647, 2.961], [7.802, 10.631, 10.237], [10.31, 1.988, 3.288], [10.323, 0.167, 0.938], [0.333, 8.141, 0.966], [6.551, 8.939, 7.509], [10.353, 5.714, 4.91], [8.491, 4.529, 9.453], [5.965, 2.854, 8.77], [8.249, 2.034, 5.02], [0.09, 5.616, 10.242], [4.709, 0.865, 1.778], [3.72, 9.776, 4.111], [3.314, 4.802, 9.424], [0.753, 3.122, 8.876], [5.942, 5.464, 9.114], [3.602, 7.608, 2.386], [8.575, 9.569, 4.39], [5.993, 0.36, 4.344], [0.507, 0.531, 5.674], [8.99, 7.697, 5.845], [5.372, 2.606, 3.751], [10.604, 3.062, 5.744], [3.822, 2.293, 10.488], [2.053, 0.434, 9.677], [2.213, 7.072, 9.657], [7.842, 6.168, 0.788], [6.449, 3.625, 0.912], [8.279, 10.568, 6.909], [10.403, 0.696, 8.415], [1.504, 2.811, 0.999], [1.944, 5.673, 1.577], [2.572, 3.45, 5.758], [5.604, 0.885, 6.936], [8.413, 8.629, 1.978], [1.069, 8.898, 7.662], [6.284, 8.408, 0.013], [2.704, 1.589, 3.054], [2.243, 5.955, 6.99], [10.412, 5.827, 7.74], [4.096, 7.793, 5.991], [3.593, 1.14, 5.361], [4.709, 6.127, 0.705], [7.676, 6.826, 3.64], [4.513, 7.568, 8.734], [3.544, 9.811, 7.523], [8.2, 2.366, 7.855], [1.651, 7.558, 4.513], [9.904, 4.634, 2.209], [4.049, 3.901, 1.84], [5.957, 9.111, 2.36], [8.353, 4.558, 5.974], [3.34, 2.049, 7.928], [5.247, 0.208, 9.644]], "Te": [[4.271, 2.603, 6.418], [2.374, 8.732, 3.228], [1.441, 0.096, 7.585], [9.287, 7.813, 3.813]], "Zr": [[9.4, 3.848, 4.236], [6.628, 7.482, 8.884], [4.866, 9.835, 5.977], [8.412, 4.235, 0.829], [6.499, 7.173, 1.716], [1.373, 4.918, 8.663], [6.982, 0.788, 8.397], [7.196, 4.311, 7.771], [5.367, 6.533, 4.962]]}}, "structure_relaxed_by_dft": {"cubic_cell_side_angstrom": 10.638, "positions_angstrom": {"Al": [[3.246, 2.291, 1.492], [3.701, 5.718, 2.256], [9.357, 1.26, 1.973], [9.311, 6.118, 9.134], [4.338, 0.94, 3.568], [5.777, 3.872, 2.584], [6.997, 1.859, 3.812], [3.864, 6.433, 9.852], [7.015, 9.764, 3.542], [0.944, 4.213, 1.946], [3.699, 1.012, 9.301], [9.278, 6.008, 6.385], [1.141, 6.762, 0.403], [7.826, 9.033, 6.144]], "Hf": [[4.996, 3.902, 10.175], [0.426, 1.692, 10.213], [9.437, 1.546, 6.52], [1.808, 5.441, 5.056], [1.414, 2.063, 4.556], [6.11, 10.365, 0.749], [2.849, 7.842, 7.576], [9.351, 9.085, 0.349]], "O": [[1.285, 3.979, 3.659], [7.616, 3.503, 3.037], [9.369, 2.42, 0.587], [7.657, 0.712, 2.447], [7.966, 6.313, 7.747], [8.832, 7.81, 9.52], [5.806, 5.295, 6.279], [3.539, 5.659, 4.128], [6.383, 8.592, 5.021], [5.618, 5.641, 2.947], [7.787, 10.616, 10.231], [10.299, 1.975, 3.287], [10.303, 0.161, 0.933], [0.311, 8.123, 0.988], [6.535, 8.948, 7.491], [10.334, 5.707, 4.895], [8.481, 4.526, 9.431], [5.96, 2.836, 8.762], [8.239, 2.026, 5.013], [0.087, 5.603, 10.232], [4.7, 0.864, 1.773], [3.711, 9.75, 4.089], [3.296, 4.803, 9.424], [0.721, 3.107, 8.85], [5.924, 5.453, 9.097], [3.555, 7.607, 2.373], [8.578, 9.553, 4.387], [5.984, 0.351, 4.325], [0.517, 0.517, 5.683], [8.979, 7.68, 5.829], [5.348, 2.601, 3.752], [10.6, 3.054, 5.732], [3.819, 2.295, 10.469], [2.048, 0.433, 9.684], [2.205, 7.083, 9.641], [7.848, 6.17, 0.78], [6.439, 3.628, 0.912], [8.278, 10.553, 6.906], [10.38, 0.672, 8.409], [1.501, 2.813, 0.992], [1.938, 5.667, 1.578], [2.577, 3.437, 5.751], [5.595, 0.894, 6.908], [8.371, 8.629, 1.993], [1.053, 8.875, 7.632], [6.277, 8.394, 0.002], [2.689, 1.576, 3.034], [2.251, 5.924, 6.976], [10.404, 5.83, 7.731], [4.112, 7.776, 5.97], [3.586, 1.137, 5.348], [4.697, 6.13, 0.704], [7.668, 6.791, 3.642], [4.507, 7.545, 8.696], [3.527, 9.784, 7.493], [8.192, 2.366, 7.853], [1.67, 7.565, 4.556], [9.885, 4.625, 2.215], [4.041, 3.901, 1.836], [5.928, 9.086, 2.361], [8.355, 4.535, 5.977], [3.348, 2.067, 7.917], [5.229, 0.202, 9.621]], "Te": [[4.269, 2.593, 6.402], [2.348, 8.72, 3.235], [1.419, 0.081, 7.571], [9.269, 7.786, 3.82]], "Zr": [[9.383, 3.835, 4.228], [6.609, 7.468, 8.851], [4.858, 9.815, 5.955], [8.405, 4.229, 0.826], [6.489, 7.164, 1.701], [1.37, 4.899, 8.648], [6.96, 0.786, 8.391], [7.19, 4.296, 7.759], [5.389, 6.527, 4.937]]}}, "run_times": ["melt and quench on the learned potential PET-MAD-S 1.6 (with VASP's single points, to correct its pressure), 6 runs (98 to 101 atoms): 7,493 to 9,624 s each on 4 vCPUs (AMD EPYC).", "r²SCAN+rVV10 relaxation in VASP, 6 runs (98 to 101 atoms): 387 to 886 s each on 16 vCPUs (AMD EPYC).", "r²SCAN response to a field in VASP, 4 runs (98 to 101 atoms): 779 to 1,968 s each on 16 vCPUs (AMD EPYC, Intel Xeon).", "r²SCAN+rVV10 force constants in VASP, 4 runs (98 to 101 atoms): 548 to 739 s each on 16 vCPUs (AMD EPYC).", "r²SCAN+rVV10 elastic constants in VASP, 6 runs (98 to 101 atoms): 669 to 1,739 s each on 16 vCPUs (AMD EPYC).", "HSE06 levels in VASP, 4 runs (98 to 101 atoms): 142 to 216 s each on 16 vCPUs (AMD EPYC, Intel Xeon).", "r²SCAN optical spectrum in VASP, 4 runs (98 to 101 atoms): 504 to 908 s each on 16 vCPUs (AMD EPYC)."]}